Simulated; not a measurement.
{"formula": "MgGa2O4", "space_group": "P4_122", "property": "lattice thermal conductivity", "of": {"temperature_K": 300}, "method": {"name": "the phonons' Boltzmann equation with three-phonon, four-phonon and isotope scattering, and wave-like tunnelling between branches, on forces from r²SCAN", "program": "The DFT code, phono3py 4.13 and FourPhonon 1.3, with our own scripts for the force constants", "known_error": "In our test of r²SCAN near 300 K on 44 crystals that are bonded in three dimensions, it lay typically 13% above single crystals' measured values and 50% above polycrystals', and one in ten was off by a factor of 2."}, "notes": ["The crystal is taken as perfectly ordered, and any mixing of its elements on one kind of site, as in a solid solution, would usually lower the conductivity, and greatly if their masses differ widely.", "The conductivity is a mean over directions, for the perfect lattice as it is at 0 K, whether or not that survives to this temperature.", "The force constants were fitted to the forces in 50 randomly displaced supercells, with Born charges found by perturbation theory with r²SCAN.", "The strongest bonds set the cubic forces' share, which says little of a loosely held atom.", "The carriers' medians are weighted by the heat that each mode carries, and that of the free path needn't be the product of the other two. These medians follow whichever modes still carry the heat, so more scattering can raise them.", "Branches are counted from the lowest at each wavevector.", "The phonons' mesh has 245 wavevectors, and a listed mode's share of the heat is that of all its equivalent wavevectors together. The modes nearest Γ also stand for the longer waves that the mesh misses, so their shares, and those of the lowest frequencies, depend on the mesh.", "Tunnelling between branches is in the conductivity, and is left out of the shares of the heat and of the medians.", "The grains' walls are taken to scatter every phonon. The values by axis within one grain have the bulk crystal's tunnelling.", "An element's sites are numbered in the order in which the structure lists them.", "Wavevectors q are in the reciprocal axes of the conventional cell.", "The remaining notes are on the crystal's structure and ground state.", "The gap in r²SCAN is typically 20 to 30% too narrow, by our tests."], "structure": {"cell": {"a": 5.849, "c": 8.264}, "sites": [["Mg", "4a", 0, 0.2448, 0], ["Ga", "4b", 0.5, 0.2427, 0], ["Ga", "4c", 0.2533, 0.2533, 0.375], ["O", "8d", 0.0106, 0.2579, 0.751], ["O", "8d", 0.258, 0.4865, 0.9899]], "relaxed_in": "r²SCAN", "starting_structure": "a calculated one from the Open Quantum Materials Database"}, "values": {"conductivity_W_per_m_K": 28, "conductivity_by_axis_W_per_m_K": {"a": 27, "b": 27, "c": 30}, "isotopically_pure_conductivity_W_per_m_K": 28, "conductivity_in_100_nm_grains_W_per_m_K": 9.9, "conductivity_by_axis_within_one_100_nm_grain_W_per_m_K": {"a": 9.5, "b": 9.5, "c": 10}, "frequency_below_which_heat_is_carried_in_100_nm_grains_cm-1": {"50%": 107, "90%": 218}, "percent_of_heat_by_the_lowest_three_branches_in_100_nm_grains": 71, "lattice_thermal_diffusivity_mm2_per_s": 9.4, "isochoric_heat_capacity_MJ_per_m3_K": 2.99, "heat_carriers": {"median_free_path_nm": 250, "median_speed_km_per_s": 4.6, "median_lifetime_ps": 43, "percent_of_heat_capacity_that_carries_half_the_heat": 0.38}, "frequency_below_which_heat_is_carried_cm-1": {"50%": 76, "90%": 135}, "percent_of_heat_by_frequency_cm-1": {"0 to 40": 15, "40 to 60": 20, "60 to 80": 18, "80 to 100": 19, "100 to 120": 13, "120 to 140": 8, "140 to 160": 3, "160 to 180": 1, "over 180": 5}, "percent_of_heat_by_branch": {"1": 22, "2": 41, "3": 25, "4": 3, "5": 3, "6": 0, "7 to 84": 6}, "modes_that_carry_the_most_heat": [{"branch": 2, "at": "q = (1/7, 0, 0)", "equivalent_wavevectors": 4, "frequency_cm-1": 40, "speed_km_per_s": 4.8, "lifetime_ps": 240, "percent_of_heat": 9.1}, {"branch": 3, "at": "q = (1/7, 0, 1/5)", "equivalent_wavevectors": 8, "frequency_cm-1": 93, "speed_km_per_s": 7.8, "lifetime_ps": 43, "percent_of_heat": 7.0}, {"branch": 3, "at": "q = (1/7, 0, 0)", "equivalent_wavevectors": 4, "frequency_cm-1": 65, "speed_km_per_s": 7.8, "lifetime_ps": 72, "percent_of_heat": 6.9}, {"branch": 2, "at": "q = (0, 0, 1/5)", "equivalent_wavevectors": 2, "frequency_cm-1": 41, "speed_km_per_s": 4.7, "lifetime_ps": 260, "percent_of_heat": 4.6}, {"branch": 1, "at": "q = (0, 0, 1/5)", "equivalent_wavevectors": 2, "frequency_cm-1": 38, "speed_km_per_s": 4.8, "lifetime_ps": 240, "percent_of_heat": 4.6}, {"branch": 2, "at": "q = (1/7, 1/7, 1/5)", "equivalent_wavevectors": 8, "frequency_cm-1": 68, "speed_km_per_s": 4.6, "lifetime_ps": 80, "percent_of_heat": 4.1}, {"branch": 2, "at": "q = (1/7, 1/7, 0)", "equivalent_wavevectors": 4, "frequency_cm-1": 55, "speed_km_per_s": 4.6, "lifetime_ps": 130, "percent_of_heat": 3.7}, {"branch": 1, "at": "q = (1/7, 1/7, 0)", "equivalent_wavevectors": 4, "frequency_cm-1": 55, "speed_km_per_s": 4.6, "lifetime_ps": 120, "percent_of_heat": 3.4}], "heat_capacity_weighted_anharmonic_linewidth_percent_of_frequency": 0.96, "cubic_forces_at_classical_thermal_displacements_percent_of_harmonic": 15, "four_phonon_percent_of_heat_carrying_phonons_scattering": 2, "tunnelling_percent_of_conductivity": 2}, "measured": ["Measured on MgGa2O4 (spinel, Fd-3m): thermal conductivity 16.26 W/(m K) (single crystal, 298 K)."], "ground_state": {"method": "r²SCAN", "program": "dft", "energy_above_hull_meV_per_atom": 0, "magnetic_order": "none"}, "notes_on_the_results": {"notes": ["The conductivity would be 2% higher without four-phonon scattering, and unchanged in the relaxation-time approximation.", "Our own correction for the longest sound waves, which phono3py's mesh samples poorly, gives 21% of the conductivity.", "Tunnelling isn't calculated again for the mean values without four-phonon scattering, with one isotope of each element and in grains, but is held at 0.52 W/(m K).", "By the fitted force constants, the lowest optical mode at Γ is 137 cm⁻¹, moving the atoms mostly perpendicular to c, with 89% of its kinetic energy on Ga (54% on Ga1 and 35% on Ga2) and 11% on O; and the lowest mode of the waves that double the cell, at Z, is 93 cm⁻¹, moving the atoms mostly perpendicular to c, with 67% of its kinetic energy on Ga (33% on Ga2 and 33% on Ga1) and 24% on O (12% on O1 and 12% on O2).", "A separate calculation of its harmonic spectrum, by frozen waves, found no imaginary mode at its own wavevectors."]}, "run_times": {"this_property": ["Drawing of randomly displaced supercells: 3 s on 4 vCPUs (AMD EPYC).", "r²SCAN single point, 54 runs: from 7 s (84 atoms, 4 k-points) to 36 s (140 atoms, 2×2×2 k-mesh) on 16 vCPUs, summing to 14 min.", "r²SCAN DFPT permittivity and Born charges with their ground state (28 atoms, 36 k-points, further k-points of its own for the field's response): 19 s on 16 vCPUs (AMD EPYC).", "phono3py and FourPhonon, phonon Boltzmann transport with three-phonon scattering and randomly sampled four-phonon processes, after a fit of force constants to given forces (28 atoms, 245 three-phonon q-points): 4.5 min on 16 vCPUs (AMD EPYC).", "Together these used 5.0 vCPU-hours."]}}